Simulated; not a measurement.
{"material": "amorphous P₀.₈Hf₀.₂O₁.₇₅N₀.₄₄ on 3C-SiC", "family": "amorphous insulators on silicon, germanium and other cubic channels", "design": {"channel": "3C-SiC", "host": "P", "guest": "Hf", "share": 0.2, "nitrogen": 0.2}, "what": "one periodic stack of amorphous P₀.₈Hf₀.₂O₁.₇₅N₀.₄₄ and 3C-SiC(001), with two interfaces", "formula": "Hf6C60N16O68P24Si70", "method": "A stack is periodic, with two abrupt interfaces on 3C-SiC(001), and has no native oxide, interlayer, hydrogen or fixed charge. Both of the channel's faces end in Si. The insulator has just enough extra anions to take the electrons of the faces' cut bonds. The insulator was melted and quenched between the faces by the learned potential PET-MAD, with every mass set to 25 u, under restraints that keep the channel whole, its back bonds free of anions, the anions apart and the film unpolarised. Then r²SCAN relaxed it for up to about eight steps at one k-point, with the channel's inner planes held, and lined up the two sides by the potentials at their atoms. The insulator's edges are medians over 4 cells of the glass alone, which PET-MAD quenched and r²SCAN relaxed. They are from PBE0 with 1/ε∞ of exact exchange, in one snapshot of PET-MAD's zero-point and 300 K vibrations. The channel's edges are HSE06's at r²SCAN's lattice, with the valence edge raised as spin–orbit coupling raises r²SCAN's. The code is our DFT code, but for the channel's lattice and spin–orbit shift and the glass's ε∞, which are VASP's.", "check_against_measurements": {"summary": "This method failed its check, against internal photoemission from one group on 12 channels and photoemission from seven groups on silicon. Between channels, a change in the insulator's conduction edge over the channel's valence edge was 0.68 eV off (root mean square), where 0.5 was allowed and predicting no change gives 0.70. A change of insulator was 0.69 eV off for electrons, against 0.64, and 0.87 for holes, against 0.92. Without silica, both were about twice as far off as predicting no change. Against internal photoemission, the conduction edges of insulators other than silica lay 0.5 eV too low on silicon, on average, and 0.5 eV too high on germanium. Barriers for holes were 0.7 eV too high on average, and Al₂O₃'s and HfO₂'s on silicon 0.9 to 2.3 eV too high. Nine of the alloy channels weren't compared, SiGe among them. The channel's gap, which the barrier for electrons subtracts, is unchecked, as are the density, the permittivity and the bonds.", "properties": {}}, "caveats": ["The potential feels no long-range field, and it sets where the ions near the interface end up, and so the interface's dipole. Melting eight pairs again in r²SCAN moved their mean barriers by up to 0.7 eV, and the standard errors leave that out.", "A stack has a gap if r²SCAN gives it over 0.3 eV at its one k-point. The others are averaged in, and the mean is unsound if they are the majority.", "By our own rule, a cell is partly crystallised if its cations' strongest Bragg peak is over half a perfect crystal's. Glassy ones have 0.15 to 0.4 of it, and some lie between.", "The hybrid's gaps of these glasses can miss those of real films by about 2 eV either way. Silica's is 9.9 eV against a measured 8.9 (Afanas'ev and Stesmans, 2000)."], "this_stack": {"electron_barrier_ev": null, "hole_barrier_ev": null, "r2scan_gap_at_one_k_point_ev": 0.052}, "mean_of_all_stacks": {"electron_barrier_ev": null, "hole_barrier_ev": null, "percent_with_a_gap": 10.0}, "partly_crystallised": false, "strongest_bragg_peak_of_the_cations": 0.249, "mean_atom_of_the_channel_faces": {"bonds_to_insulator_anions": 2.0, "bonds_to_insulator_cations": 0.0, "bonds_along_the_face": 0.0, "share_with_under_four_bonds": 0.0}, "largest_force_left_ev_angstrom": 0.113, "quench_ps": 13.8, "structure_from_learned_potential": {"lattice_angstrom": [[8.708, 4.354, 0.0], [-4.354, 8.708, 0.0], [0.0, 0.0, 34.808]], "sites_fractional": [["Si", 0.9997, 0.9998, 0.3748], ["Si", 0.2997, 0.1011, 0.3765], ["Si", 0.1963, 0.3989, 0.3762], ["Si", 0.5049, 0.5049, 0.3742], ["Si", 0.4066, 0.8025, 0.3746], ["Si", 0.7018, 0.9008, 0.3742], ["Si", 0.5947, 0.1977, 0.3771], ["Si", 0.8935, 0.2994, 0.3753], ["Si", 0.7995, 0.6012, 0.3744], ["Si", 0.0966, 0.6987, 0.375], ["C", 0.2487, 0.2507, 0.3451], ["C", 0.35, 0.9517, 0.3445], ["C", 0.4533, 0.6529, 0.3429], ["C", 0.5484, 0.3492, 0.3449], ["C", 0.6492, 0.0517, 0.3443], ["C", 0.7509, 0.751, 0.3433], ["C", 0.8484, 0.4493, 0.3442], ["C", 0.9485, 0.1506, 0.3444], ["C", 0.0514, 0.8501, 0.3441], ["C", 0.1461, 0.5478, 0.3441], ["Si", 0.0994, 0.2004, 0.3133], ["Si", 0.201, 0.9002, 0.3131], ["Si", 0.2996, 0.5998, 0.3134], ["Si", 0.399, 0.3003, 0.3134], ["Si", 0.4999, 0.0006, 0.3131], ["Si", 0.6014, 0.7012, 0.3123], ["Si", 0.6982, 0.3991, 0.3131], ["Si", 0.7988, 0.1004, 0.313], ["Si", 0.9011, 0.8001, 0.3128], ["Si", 0.9985, 0.4991, 0.3129], ["C", 0.15, 0.05, 0.2814], ["C", 0.45, 0.15, 0.2814], ["C", 0.35, 0.45, 0.2814], ["C", 0.65, 0.55, 0.2814], ["C", 0.55, 0.85, 0.2814], ["C", 0.85, 0.95, 0.2814], ["C", 0.75, 0.25, 0.2814], ["C", 0.05, 0.35, 0.2814], ["C", 0.95, 0.65, 0.2814], ["C", 0.25, 0.75, 0.2814], ["Si", 0.0, 0.0, 0.2502], ["Si", 0.3, 0.1, 0.2502], ["Si", 0.2, 0.4, 0.2502], ["Si", 0.5, 0.5, 0.2502], ["Si", 0.4, 0.8, 0.2502], ["Si", 0.7, 0.9, 0.2502], ["Si", 0.6, 0.2, 0.2502], ["Si", 0.9, 0.3, 0.2502], ["Si", 0.8, 0.6, 0.2502], ["Si", 0.1, 0.7, 0.2502], ["C", 0.25, 0.25, 0.2189], ["C", 0.35, 0.95, 0.2189], ["C", 0.45, 0.65, 0.2189], ["C", 0.55, 0.35, 0.2189], ["C", 0.65, 0.05, 0.2189], ["C", 0.75, 0.75, 0.2189], ["C", 0.85, 0.45, 0.2189], ["C", 0.95, 0.15, 0.2189], ["C", 0.05, 0.85, 0.2189], ["C", 0.15, 0.55, 0.2189], ["Si", 0.1, 0.2, 0.1876], ["Si", 0.2, 0.9, 0.1876], ["Si", 0.3, 0.6, 0.1876], ["Si", 0.4, 0.3, 0.1876], ["Si", 0.5, 1.0, 0.1876], ["Si", 0.6, 0.7, 0.1876], ["Si", 0.7, 0.4, 0.1876], ["Si", 0.8, 0.1, 0.1876], ["Si", 0.9, 0.8, 0.1876], ["Si", 1.0, 0.5, 0.1876], ["C", 0.15, 0.05, 0.1564], ["C", 0.45, 0.15, 0.1564], ["C", 0.35, 0.45, 0.1564], ["C", 0.65, 0.55, 0.1564], ["C", 0.55, 0.85, 0.1564], ["C", 0.85, 0.95, 0.1564], ["C", 0.75, 0.25, 0.1564], ["C", 0.05, 0.35, 0.1564], ["C", 0.95, 0.65, 0.1564], ["C", 0.25, 0.75, 0.1564], ["Si", 0.0, 0.0, 0.1251], ["Si", 0.3, 0.1, 0.1251], ["Si", 0.2, 0.4, 0.1251], ["Si", 0.5, 0.5, 0.1251], ["Si", 0.4, 0.8, 0.1251], ["Si", 0.7, 0.9, 0.1251], ["Si", 0.6, 0.2, 0.1251], ["Si", 0.9, 0.3, 0.1251], ["Si", 0.8, 0.6, 0.1251], ["Si", 0.1, 0.7, 0.1251], ["C", 0.25, 0.25, 0.0938], ["C", 0.35, 0.95, 0.0938], ["C", 0.45, 0.65, 0.0938], ["C", 0.55, 0.35, 0.0938], ["C", 0.65, 0.05, 0.0938], ["C", 0.75, 0.75, 0.0938], ["C", 0.85, 0.45, 0.0938], ["C", 0.95, 0.15, 0.0938], ["C", 0.05, 0.85, 0.0938], ["C", 0.15, 0.55, 0.0938], ["Si", 0.0996, 0.1998, 0.0621], ["Si", 0.2007, 0.8991, 0.0635], ["Si", 0.2998, 0.5998, 0.0626], ["Si", 0.3999, 0.3007, 0.0629], ["Si", 0.498, 0.0016, 0.0634], ["Si", 0.5984, 0.7028, 0.0625], ["Si", 0.7029, 0.4031, 0.0611], ["Si", 0.8015, 0.1015, 0.0633], ["Si", 0.8996, 0.7996, 0.0632], ["Si", 0.9968, 0.4984, 0.061], ["C", 0.1517, 0.0468, 0.0325], ["C", 0.4496, 0.1506, 0.0323], ["C", 0.35, 0.4496, 0.0313], ["C", 0.6497, 0.5575, 0.0289], ["C", 0.5456, 0.8537, 0.0318], ["C", 0.8496, 0.9505, 0.0332], ["C", 0.7559, 0.2505, 0.0303], ["C", 0.0471, 0.349, 0.0279], ["C", 0.9472, 0.6505, 0.0296], ["C", 0.2486, 0.7507, 0.0321], ["Si", 0.0044, 0.9847, 0.0029], ["Si", 0.2999, 0.0995, 0.0017], ["Si", 0.2038, 0.396, 0.9994], ["Si", 0.4978, 0.5004, 0.9995], ["Si", 0.3954, 0.8065, 0.0008], ["Si", 0.6941, 0.918, 0.003], ["Si", 0.6, 0.2024, 0.0025], ["Si", 0.9079, 0.2681, 0.9956], ["Si", 0.7892, 0.6367, 0.9978], ["Si", 0.1015, 0.6994, 0.0005], ["N", 0.9378, 0.4922, 0.894], ["P", 0.7284, 0.112, 0.609], ["P", 0.8493, 0.5439, 0.491], ["O", 0.9468, 0.3757, 0.6708], ["O", 0.3493, 0.7682, 0.8488], ["O", 0.5294, 0.9886, 0.4703], ["P", 0.723, 0.6562, 0.7907], ["N", 0.5735, 0.7543, 0.5053], ["O", 0.1476, 0.048, 0.3962], ["O", 0.9993, 0.6166, 0.6928], ["N", 0.7068, 0.7498, 0.7541], ["O", 0.2474, 0.2836, 0.4472], ["O", 0.2607, 0.7062, 0.9143], ["Hf", 0.0859, 0.3864, 0.4702], ["O", 0.1481, 0.5704, 0.6373], ["O", 0.4138, 0.6354, 0.4528], ["N", 0.458, 0.5375, 0.5387], ["N", 0.3589, 0.4595, 0.924], ["P", 0.5771, 0.8328, 0.7413], ["N", 0.218, 0.7573, 0.6843], ["O", 0.8739, 0.4736, 0.4526], ["P", 0.4816, 0.1276, 0.5547], ["N", 0.2572, 0.7393, 0.3991], ["Hf", 0.512, 0.3333, 0.9202], ["O", 0.4089, 0.0565, 0.8467], ["N", 0.168, 0.5561, 0.9726], ["O", 0.0071, 0.9281, 0.488], ["O", 0.0856, 0.0767, 0.5458], ["O", 0.9846, 0.6082, 0.583], ["P", 0.4799, 0.0662, 0.8853], ["O", 0.695, 0.8231, 0.6479], ["O", 0.8256, 0.5677, 0.9573], ["P", 0.6002, 0.9283, 0.664], ["O", 0.8291, 0.3027, 0.7606], ["O", 0.9653, 0.4874, 0.5154], ["O", 0.696, 0.9945, 0.8341], ["O", 0.005, 0.7935, 0.6393], ["O", 0.8748, 0.3311, 0.9531], ["O", 0.2351, 0.0414, 0.4861], ["Hf", 0.0007, 0.5546, 0.8444], ["O", 0.6821, 0.5006, 0.782], ["O", 0.7597, 0.9401, 0.4978], ["Hf", 0.3854, 0.1558, 0.4646], ["O", 0.6355, 0.0768, 0.6465], ["O", 0.8721, 0.7101, 0.484], ["O", 0.8676, 0.6531, 0.8076], ["O", 0.6524, 0.553, 0.3955], ["O", 0.0518, 0.8444, 0.9792], ["O", 0.9446, 0.6569, 0.3947], ["P", 0.8701, 0.5214, 0.6799], ["O", 0.8503, 0.9502, 0.396], ["O", 0.2392, 0.4367, 0.5074], ["P", 0.2977, 0.5566, 0.5315], ["P", 0.2995, 0.6028, 0.4273], ["N", 0.5516, 0.3471, 0.9776], ["O", 0.2356, 0.6924, 0.5258], ["O", 0.6271, 0.9447, 0.709], ["O", 0.6904, 0.4289, 0.9103], ["N", 0.4387, 0.8998, 0.6574], ["O", 0.228, 0.4955, 0.5748], ["O", 0.7775, 0.2398, 0.8287], ["O", 0.8031, 0.9868, 0.5976], ["O", 0.5557, 0.8496, 0.3953], ["P", 0.0952, 0.5175, 0.5965], ["O", 0.6344, 0.1838, 0.5798], ["O", 0.4086, 0.1475, 0.917], ["N", 0.7779, 0.5004, 0.7144], ["P", 0.3686, 0.8009, 0.6871], ["P", 0.9061, 0.2556, 0.7983], ["O", 0.8167, 0.5776, 0.6428], ["O", 0.6102, 0.1739, 0.8794], ["Hf", 0.5202, 0.8751, 0.8316], ["P", 0.7551, 0.114, 0.8571], ["O", 0.9073, 0.8238, 0.5488], ["O", 0.9604, 0.1197, 0.979], ["P", 0.7093, 0.4026, 0.7447], ["O", 0.3469, 0.9532, 0.9796], ["N", 0.4295, 0.6534, 0.9732], ["P", 0.0915, 0.6983, 0.6623], ["O", 0.1542, 0.5572, 0.4392], ["O", 0.5568, 0.9816, 0.5422], ["O", 0.2158, 0.5451, 0.8541], ["N", 0.447, 0.1481, 0.4032], ["O", 0.6477, 0.059, 0.9797], ["N", 0.6722, 0.6683, 0.5716], ["O", 0.5875, 0.3246, 0.7346], ["P", 0.9745, 0.2724, 0.6369], ["O", 0.9814, 0.1283, 0.7939], ["O", 0.5352, 0.9244, 0.894], ["P", 0.8884, 0.8479, 0.5074], ["P", 0.3053, 0.59, 0.9435], ["O", 0.7471, 0.2488, 0.397], ["P", 0.5909, 0.6292, 0.5343], ["P", 0.2303, 0.6946, 0.8672], ["O", 0.0553, 0.1537, 0.6472], ["P", 0.5939, 0.9085, 0.5025], ["O", 0.0206, 0.1882, 0.4823], ["O", 0.0424, 0.347, 0.3979], ["O", 0.6229, 0.6973, 0.8232], ["O", 0.512, 0.9147, 0.7747], ["O", 0.8605, 0.093, 0.8861], ["O", 0.7396, 0.7835, 0.979], ["Hf", 0.8226, 0.7485, 0.6016], ["O", 0.0369, 0.3664, 0.6038], ["O", 0.4772, 0.2096, 0.5162], ["N", 0.4505, 0.7477, 0.7225], ["O", 0.0877, 0.7521, 0.861], ["P", 0.0904, 0.0683, 0.5039], ["N", 0.3472, 0.4724, 0.3977], ["O", 0.8213, 0.2372, 0.6222], ["P", 0.8365, 0.4544, 0.9253], ["O", 0.7029, 0.528, 0.5074], ["O", 0.9841, 0.383, 0.8126], ["O", 0.2494, 0.245, 0.9799]]}, "structure_after_r2scan": {"lattice_angstrom": [[8.708, 4.354, 0.0], [-4.354, 8.708, 0.0], [0.0, 0.0, 34.808]], "sites_fractional": [["Si", 0.0001, 0.9988, 0.3744], ["Si", 0.3, 0.0989, 0.3759], ["Si", 0.1968, 0.3978, 0.3749], ["Si", 0.5051, 0.5026, 0.3745], ["Si", 0.4064, 0.8, 0.3747], ["Si", 0.7025, 0.8995, 0.3737], ["Si", 0.597, 0.1963, 0.3769], ["Si", 0.8961, 0.2982, 0.3752], ["Si", 0.8003, 0.5998, 0.374], ["Si", 0.0962, 0.6974, 0.3748], ["C", 0.2502, 0.2493, 0.3447], ["C", 0.35, 0.9492, 0.3445], ["C", 0.4531, 0.6509, 0.3432], ["C", 0.5486, 0.3478, 0.3451], ["C", 0.6496, 0.0505, 0.3442], ["C", 0.7514, 0.7497, 0.3434], ["C", 0.8499, 0.4481, 0.3442], ["C", 0.9497, 0.1499, 0.3444], ["C", 0.0517, 0.849, 0.3442], ["C", 0.1466, 0.5475, 0.3439], ["Si", 0.0999, 0.1998, 0.3131], ["Si", 0.2009, 0.8997, 0.313], ["Si", 0.2999, 0.5996, 0.3132], ["Si", 0.3999, 0.2999, 0.3133], ["Si", 0.5, 0.9999, 0.3131], ["Si", 0.6012, 0.7005, 0.3124], ["Si", 0.6989, 0.3986, 0.3132], ["Si", 0.7993, 0.1004, 0.313], ["Si", 0.9011, 0.7997, 0.3127], ["Si", 0.9987, 0.499, 0.3127], ["C", 0.15, 0.05, 0.2814], ["C", 0.45, 0.15, 0.2814], ["C", 0.35, 0.45, 0.2814], ["C", 0.65, 0.55, 0.2814], ["C", 0.55, 0.85, 0.2814], ["C", 0.85, 0.95, 0.2814], ["C", 0.75, 0.25, 0.2814], ["C", 0.05, 0.35, 0.2814], ["C", 0.95, 0.65, 0.2814], ["C", 0.25, 0.75, 0.2814], ["Si", 0.0, 0.0, 0.2502], ["Si", 0.3, 0.1, 0.2502], ["Si", 0.2, 0.4, 0.2502], ["Si", 0.5, 0.5, 0.2502], ["Si", 0.4, 0.8, 0.2502], ["Si", 0.7, 0.9, 0.2502], ["Si", 0.6, 0.2, 0.2502], ["Si", 0.9, 0.3, 0.2502], ["Si", 0.8, 0.6, 0.2502], ["Si", 0.1, 0.7, 0.2502], ["C", 0.25, 0.25, 0.2189], ["C", 0.35, 0.95, 0.2189], ["C", 0.45, 0.65, 0.2189], ["C", 0.55, 0.35, 0.2189], ["C", 0.65, 0.05, 0.2189], ["C", 0.75, 0.75, 0.2189], ["C", 0.85, 0.45, 0.2189], ["C", 0.95, 0.15, 0.2189], ["C", 0.05, 0.85, 0.2189], ["C", 0.15, 0.55, 0.2189], ["Si", 0.1, 0.2, 0.1876], ["Si", 0.2, 0.9, 0.1876], ["Si", 0.3, 0.6, 0.1876], ["Si", 0.4, 0.3, 0.1876], ["Si", 0.5, 1.0, 0.1876], ["Si", 0.6, 0.7, 0.1876], ["Si", 0.7, 0.4, 0.1876], ["Si", 0.8, 0.1, 0.1876], ["Si", 0.9, 0.8, 0.1876], ["Si", 1.0, 0.5, 0.1876], ["C", 0.15, 0.05, 0.1564], ["C", 0.45, 0.15, 0.1564], ["C", 0.35, 0.45, 0.1564], ["C", 0.65, 0.55, 0.1564], ["C", 0.55, 0.85, 0.1564], ["C", 0.85, 0.95, 0.1564], ["C", 0.75, 0.25, 0.1564], ["C", 0.05, 0.35, 0.1564], ["C", 0.95, 0.65, 0.1564], ["C", 0.25, 0.75, 0.1564], ["Si", 0.0, 0.0, 0.1251], ["Si", 0.3, 0.1, 0.1251], ["Si", 0.2, 0.4, 0.1251], ["Si", 0.5, 0.5, 0.1251], ["Si", 0.4, 0.8, 0.1251], ["Si", 0.7, 0.9, 0.1251], ["Si", 0.6, 0.2, 0.1251], ["Si", 0.9, 0.3, 0.1251], ["Si", 0.8, 0.6, 0.1251], ["Si", 0.1, 0.7, 0.1251], ["C", 0.25, 0.25, 0.0938], ["C", 0.35, 0.95, 0.0938], ["C", 0.45, 0.65, 0.0938], ["C", 0.55, 0.35, 0.0938], ["C", 0.65, 0.05, 0.0938], ["C", 0.75, 0.75, 0.0938], ["C", 0.85, 0.45, 0.0938], ["C", 0.95, 0.15, 0.0938], ["C", 0.05, 0.85, 0.0938], ["C", 0.15, 0.55, 0.0938], ["Si", 0.0999, 0.1996, 0.062], ["Si", 0.2008, 0.8992, 0.0633], ["Si", 0.2999, 0.5999, 0.0623], ["Si", 0.4, 0.3007, 0.0627], ["Si", 0.498, 0.0017, 0.0632], ["Si", 0.5987, 0.7027, 0.0623], ["Si", 0.7028, 0.4028, 0.061], ["Si", 0.8016, 0.1014, 0.0631], ["Si", 0.8997, 0.7996, 0.0629], ["Si", 0.9971, 0.4985, 0.0609], ["C", 0.152, 0.0468, 0.0324], ["C", 0.4497, 0.1507, 0.0322], ["C", 0.3504, 0.4493, 0.0312], ["C", 0.6507, 0.5572, 0.0289], ["C", 0.5462, 0.8539, 0.0319], ["C", 0.8499, 0.9505, 0.0331], ["C", 0.756, 0.2504, 0.0304], ["C", 0.0473, 0.3491, 0.0279], ["C", 0.9475, 0.6501, 0.0294], ["C", 0.249, 0.7512, 0.0319], ["Si", 0.0046, 0.9857, 0.0029], ["Si", 0.3, 0.0994, 0.0016], ["Si", 0.2042, 0.3955, 0.9993], ["Si", 0.4988, 0.5001, 0.9995], ["Si", 0.3962, 0.8077, 0.0009], ["Si", 0.6947, 0.9173, 0.003], ["Si", 0.6006, 0.2019, 0.0024], ["Si", 0.9081, 0.2686, 0.9961], ["Si", 0.7901, 0.636, 0.9977], ["Si", 0.1017, 0.7002, 0.0004], ["N", 0.9469, 0.4904, 0.8952], ["P", 0.7349, 0.0882, 0.6104], ["P", 0.8564, 0.5242, 0.493], ["O", 0.9437, 0.358, 0.673], ["O", 0.3592, 0.7637, 0.8492], ["O", 0.5166, 0.9491, 0.4722], ["P", 0.7323, 0.6459, 0.7918], ["N", 0.5811, 0.7221, 0.5079], ["O", 0.1483, 0.0472, 0.396], ["O", 0.9923, 0.596, 0.6967], ["N", 0.7188, 0.7395, 0.7547], ["O", 0.2599, 0.2733, 0.4534], ["O", 0.2628, 0.7059, 0.9142], ["Hf", 0.0973, 0.3747, 0.4729], ["O", 0.1469, 0.5479, 0.6426], ["O", 0.4192, 0.6317, 0.4526], ["N", 0.4715, 0.5014, 0.5437], ["N", 0.3633, 0.4616, 0.9238], ["P", 0.5873, 0.8224, 0.7436], ["N", 0.2206, 0.7324, 0.6891], ["O", 0.8789, 0.4521, 0.4552], ["P", 0.4877, 0.1021, 0.5564], ["N", 0.2562, 0.7344, 0.4], ["Hf", 0.5153, 0.3362, 0.9199], ["O", 0.42, 0.0561, 0.8448], ["N", 0.1697, 0.5568, 0.9726], ["O", 0.999, 0.9125, 0.4877], ["O", 0.0907, 0.0491, 0.5457], ["O", 0.0029, 0.6023, 0.585], ["P", 0.4843, 0.0688, 0.8842], ["O", 0.6943, 0.7999, 0.6477], ["O", 0.825, 0.5696, 0.9566], ["P", 0.5999, 0.9045, 0.6648], ["O", 0.8533, 0.3201, 0.7614], ["O", 0.9734, 0.4777, 0.5182], ["O", 0.7089, 0.988, 0.8368], ["O", 0.008, 0.774, 0.6444], ["O", 0.8733, 0.3325, 0.9538], ["O", 0.2314, 0.019, 0.4838], ["Hf", 0.0142, 0.5433, 0.8454], ["O", 0.6799, 0.4949, 0.7821], ["O", 0.7514, 0.9174, 0.4983], ["Hf", 0.3893, 0.1313, 0.465], ["O", 0.6329, 0.0519, 0.6455], ["O", 0.8675, 0.6903, 0.4848], ["O", 0.8778, 0.6322, 0.8074], ["O", 0.6535, 0.5511, 0.3953], ["O", 0.0518, 0.8453, 0.9793], ["O", 0.9461, 0.6522, 0.3951], ["P", 0.8634, 0.5022, 0.6812], ["O", 0.8509, 0.9489, 0.3955], ["O", 0.2438, 0.426, 0.5128], ["P", 0.308, 0.5352, 0.5388], ["P", 0.3004, 0.5991, 0.4283], ["N", 0.5533, 0.3467, 0.977], ["O", 0.2658, 0.6787, 0.5343], ["O", 0.635, 0.9274, 0.7088], ["O", 0.6956, 0.4293, 0.9089], ["N", 0.4391, 0.8733, 0.6597], ["O", 0.2385, 0.476, 0.581], ["O", 0.7806, 0.2336, 0.826], ["O", 0.8184, 0.9654, 0.6012], ["O", 0.5562, 0.8485, 0.3949], ["P", 0.101, 0.5017, 0.6009], ["O", 0.6481, 0.1504, 0.5779], ["O", 0.4104, 0.1518, 0.9148], ["N", 0.7534, 0.4806, 0.7113], ["P", 0.3706, 0.781, 0.6917], ["P", 0.9165, 0.2487, 0.7988], ["O", 0.8249, 0.5603, 0.6425], ["O", 0.6166, 0.1741, 0.8786], ["Hf", 0.5322, 0.87, 0.8337], ["P", 0.7616, 0.1156, 0.8575], ["O", 0.9008, 0.8043, 0.5491], ["O", 0.96, 0.1207, 0.9791], ["P", 0.7119, 0.3888, 0.7475], ["O", 0.3477, 0.9539, 0.9795], ["N", 0.4307, 0.6544, 0.9734], ["P", 0.0919, 0.6762, 0.668], ["O", 0.161, 0.5507, 0.4441], ["O", 0.5515, 0.9478, 0.5443], ["O", 0.228, 0.5403, 0.8554], ["N", 0.4485, 0.1427, 0.4036], ["O", 0.6481, 0.0582, 0.9798], ["N", 0.6811, 0.6509, 0.5726], ["O", 0.5999, 0.2912, 0.7432], ["P", 0.9738, 0.2566, 0.639], ["O", 0.9826, 0.1184, 0.7906], ["O", 0.5365, 0.9272, 0.8947], ["P", 0.8843, 0.8295, 0.5075], ["P", 0.3077, 0.5904, 0.9439], ["O", 0.7493, 0.2473, 0.3966], ["P", 0.6005, 0.5965, 0.5361], ["P", 0.2383, 0.6915, 0.8673], ["O", 0.0597, 0.1409, 0.6482], ["P", 0.5894, 0.8802, 0.5046], ["O", 0.0248, 0.1757, 0.4842], ["O", 0.0473, 0.3446, 0.3981], ["O", 0.6361, 0.6933, 0.8244], ["O", 0.5291, 0.9104, 0.7762], ["O", 0.8703, 0.1085, 0.8859], ["O", 0.7394, 0.7827, 0.9792], ["Hf", 0.8388, 0.7376, 0.605], ["O", 0.0304, 0.3556, 0.6057], ["O", 0.486, 0.1777, 0.5168], ["N", 0.4563, 0.7369, 0.727], ["O", 0.0965, 0.7475, 0.8592], ["P", 0.0916, 0.05, 0.5038], ["N", 0.3458, 0.4686, 0.3984], ["O", 0.8211, 0.2171, 0.6241], ["P", 0.8394, 0.4546, 0.9256], ["O", 0.7104, 0.4992, 0.5107], ["O", 0.0011, 0.3643, 0.8172], ["O", 0.2501, 0.2446, 0.9798]]}, "definitions": "The barrier for holes is the channel's valence edge less the insulator's, and that for electrons is the insulator's conduction edge less the channel's. By our own rule, the glass's valence edge passes over one filled level for every 20 anions, which in oxides usually puts it 0.2 to 0.7 eV under the highest, and with nitrogen can put it further. Its conduction edge passes over up to as many empty levels that are spread over fewer than ten atoms.", "notes_on_the_results": {"why_null": "Most of this design's stacks have no gap, so charge can cross their interfaces and pin the line-up. The mean barriers are left null, as are those of each stack with no gap."}, "run_times": ["r²SCAN and HSE06 on the channel's crystal in our DFT code (8 atoms): 9 s on 16 vCPUs (AMD EPYC).", "melt, quench and vibrations of the glass with PET-MAD, 6 runs (111 atoms): 1,717 to 2,786 s each on 4 vCPUs (AMD EPYC).", "r²SCAN relaxation of the glass in our DFT code, 4 runs (111 atoms): 376 to 580 s each on 16 vCPUs (AMD EPYC).", "levels of the glass in our DFT code, once with HSE06 and twice with dielectric-dependent PBE0, 4 runs (111 atoms): 298 to 375 s each on 16 vCPUs (AMD EPYC, Intel Xeon).", "r²SCAN relaxation of the glass in our DFT code, with no result, 2 runs: 558 to 807 s each on 16 vCPUs (AMD EPYC).", "melt and quench of the insulator on the channel with PET-MAD, 10 runs (244 atoms): 829 to 1,654 s each on 16 vCPUs (AMD EPYC, Intel Xeon).", "r²SCAN relaxation of the stack in our DFT code, 10 runs (244 atoms): 167 to 463 s each on 16 vCPUs (AMD EPYC, Intel Xeon)."]}